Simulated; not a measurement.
{"formula": "BaLa2ZnS5", "space_group": "I4/mcm", "property": "surface energy and band edges", "of": {"face": "(1 0 2)", "termination": "La, with S at 0.20 Å beneath it as cut"}, "method": {"name": "r²SCAN on a slab, with HSE06 for the band edges that are marked so", "program": "dft", "known_error": "In our tests on ten faces, ionisation energies were on average 0.4 eV off in HSE06 and 0.8 in r²SCAN, and up to 1.1 and 1.7 too low (MgO), and seven faces' affinities 0.3 and 0.4 eV off on average, and up to 0.9 and 1.2; the surface energy is untested."}, "notes": ["The cut breaks 9.5 La–S (2.83 to 3.13 Å), 7.1 Ba–S (3.42 Å) and 2.4 Zn–S (2.29 Å) bonds per nm², for the two new faces together.", "The slab is bare and stoichiometric. A learned potential (PET-OMat) chose its cut and starting positions, from which r²SCAN relaxed it, with its middle held. A reconstruction may have been missed.", "The remaining notes are on the crystal's structure and ground state.", "The gap in r²SCAN is typically 20 to 30% too narrow, by our tests."], "values": {"surface_energy_J_per_m2": 0.63, "ionisation_energy_eV": 5.09, "electron_affinity_eV": 3.23, "ionisation_energy_hse06_eV": 5.43, "electron_affinity_hse06_eV": 3.1, "gap_at_face_eV": 1.86, "tensile_surface_stress_averaged_over_directions_N_per_m": 0.3, "outer_atoms_move_out_from_slab_middle_A": {"La": -0.34}}, "structure": {"cell": {"a": 8.009, "c": 13.671}, "sites": [["Ba", "4a", 0, 0, 0.25], ["La", "8h", 0.1632, 0.6632, 0], ["Zn", "4b", 0, 0.5, 0.25], ["S", "4c", 0, 0, 0], ["S", "16l", 0.1495, 0.6495, 0.3633]], "relaxed_in": "r²SCAN", "starting_structure": "a measured one from the Crystallography Open Database", "slab": {"atoms": 108, "thickness_A": 15.6, "surface_cell": {"a": 8.01, "b": 21.06, "gamma": 90.0}}}, "ground_state": {"method": "r²SCAN", "program": "dft", "energy_above_hull_meV_per_atom": 0, "magnetic_order": "none"}, "run_times": {"this_property": ["The learned potential PET-OMat, first guess at the structure, which DFT may not use (18 atoms): 9 s on 4 vCPUs (Intel Xeon).", "The learned potential PET-OMat, screening and relaxations of candidate slabs, 3 runs (at most 128 atoms): from 71 s (1 face) to 7.0 min (12 faces) on 16 vCPUs, summing to 10 min.", "r²SCAN relaxation in a fixed cell, 6 runs (cell with vacuum): from 49 s (54 atoms, 4 k-points, 6 steps) to 2.0 min (108 atoms, 4 k-points, 6 steps) on 16 vCPUs (AMD EPYC), summing to 8.0 min.", "r²SCAN single point, 10 runs: from 16 s (36 atoms, 24 k-points) to 62 s (90 atoms, 6 k-points, cell with vacuum) on 16 vCPUs (AMD EPYC), summing to 6.1 min.", "r²SCAN single point, 2 runs (18 atoms): 18 s (36 k-points) and 19 s (30 k-points) on 4 vCPUs (AMD EPYC).", "r²SCAN single point with band energies, 3 runs (cell with vacuum): from 1.9 min (108 atoms, 3 k-points, bands at 10 k-points) to 3.3 min (90 atoms, 6 k-points, bands at 14 k-points) on 16 vCPUs (AMD EPYC), summing to 8.3 min.", "r²SCAN single point with band energies, 2 runs (18 atoms, bands at 1 k-point): 11 s (3×3×3 k-mesh) and 11 s (16 k-points) on 4 vCPUs (AMD EPYC).", "HSE06 single point with band energies (18 atoms, 3×3×3 k-mesh, bands at 1 k-point): 29 s on 16 vCPUs (AMD EPYC).", "HSE06 single point, 3 runs (cell with vacuum): from 1.7 h (54 atoms, 4 k-points) to 1.7 h (72 atoms, 2 k-points) on 32 vCPUs (AMD EPYC), summing to 5.1 h.", "Together these used 172 vCPU-hours.", "These runs were for 3 cuts of its faces together."]}}